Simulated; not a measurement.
{"material": "amorphous In₁₁Sn₇S₈₂", "nominal_atomic_percent": {"In": 11.0, "S": 82.0, "Sn": 7.0}, "how_its_cells_were_made": "A learned potential (a NEP) cooled 6 melts of about 100 atoms (starting temperature 1200 K) at 0.7 K/ps, under 0.3 GPa, and another, PET-MAD, annealed them. VASP, in r²SCAN+rVV10 without spin, then relaxed each glass's atoms and volume at 0 K. The melts were cooled under a load, which was chosen to bring six trial glasses near their measured densities. So fast a quench leaves more disorder than a real glass has, and the composition may really crystallise or unmix.", "cell": "Number 1 of 6. One cell's values scatter about the glass's.", "atoms_in_the_cell": {"In": 12, "S": 85, "Sn": 7}, "structure": {"method": "A learned potential's quench, last relaxed in r²SCAN+rVV10 by our DFT code.", "cubic_cell_side_angstrom": 13.969, "positions_angstrom": {"In": [[2.73, 5.02, 6.17], [10.34, 9.12, 5.37], [1.4, 12.56, 5.51], [2.44, 8.04, 7.94], [3.25, 4.15, 9.62], [4.02, 1.88, 6.99], [12.96, 10.7, 3.61], [3.3, 2.88, 3.34], [3.22, 10.12, 3.16], [4.8, 13.43, 4.39], [4.41, 0.34, 10.24], [0.85, 0.12, 9.12]], "S": [[3.6, 5.01, 1.35], [1.89, 3.16, 7.71], [10.98, 11.57, 5.28], [7.23, 10.49, 0.7], [5.34, 2.33, 13.33], [2.46, 7.43, 5.42], [0.81, 7.22, 13.61], [6.11, 9.96, 10.07], [13.58, 2.17, 9.74], [13.79, 12.54, 13.63], [0.58, 5.52, 2.8], [10.21, 7.24, 0.62], [9.5, 10.26, 8.34], [1.13, 4.05, 4.13], [10.09, 0.28, 6.88], [9.23, 11.63, 12.34], [8.17, 12.24, 13.87], [8.58, 6.3, 5.54], [5.38, 0.84, 0.78], [2.73, 0.82, 4.86], [10.91, 1.14, 3.63], [9.04, 0.45, 3.11], [11.2, 0.34, 11.36], [0.21, 10.15, 5.8], [9.45, 1.51, 11.2], [13.93, 13.05, 3.38], [0.99, 9.23, 2.56], [2.36, 9.45, 13.52], [12.46, 4.88, 13.74], [9.3, 6.57, 10.31], [8.23, 8.12, 4.68], [5.23, 10.43, 8.25], [6.3, 6.91, 11.42], [3.16, 13.64, 8.2], [5.13, 5.27, 11.77], [6.25, 13.08, 11.27], [5.42, 8.93, 3.06], [7.35, 6.59, 7.24], [9.18, 1.8, 7.86], [7.8, 8.99, 13.52], [3.32, 7.85, 10.96], [11.38, 11.02, 1.38], [10.69, 11.7, 9.16], [10.61, 4.41, 3.25], [10.77, 4.21, 12.93], [8.4, 0.9, 9.57], [8.2, 6.28, 12.02], [3.19, 10.31, 8.5], [12.69, 6.38, 5.97], [6.22, 0.26, 6.29], [13.84, 5.8, 7.54], [11.87, 8.4, 3.52], [3.98, 6.08, 8.24], [12.8, 1.59, 11.55], [1.96, 4.17, 11.89], [10.04, 2.74, 0.33], [0.13, 7.53, 8.64], [3.98, 8.48, 0.15], [8.72, 4.76, 2.66], [10.65, 2.87, 4.67], [5.3, 6.93, 3.47], [13.58, 13.55, 6.93], [5.48, 5.78, 1.76], [2.42, 0.23, 11.78], [8.3, 3.38, 1.03], [11.94, 12.79, 0.51], [7.48, 4.85, 8.2], [4.74, 3.76, 5.33], [3.48, 12.12, 1.56], [9.35, 4.85, 9.23], [2.31, 9.49, 11.44], [3.55, 11.36, 5.3], [0.29, 7.28, 11.65], [13.96, 12.14, 10.46], [7.49, 11.3, 4.56], [11.72, 9.3, 11.36], [1.72, 1.78, 1.22], [5.48, 1.81, 2.6], [5.36, 11.24, 11.49], [10.91, 8.81, 7.78], [0.14, 10.6, 9.16], [6.49, 12.25, 3.02], [5.15, 2.54, 9.34], [11.93, 6.41, 1.18], [12.2, 7.31, 11.52]], "Sn": [[8.37, 13.48, 5.3], [0.22, 7.5, 4.31], [10.4, 9.52, 13.45], [3.19, 6.2, 13.1], [12.51, 11.28, 7.35], [2.91, 2.17, 13.07], [1.4, 13.25, 1.43]]}}, "density": {"method": "The volume that VASP's r²SCAN+rVV10 gave after the learned potential's quench.", "known_error": "It was about 4% under the measured density in 32 chalcogenide glasses and films.", "g_per_cm3": 3.01}, "thermal_conductivity": {"method": "Calculated by the harmonic theory of Allen and Feldman, in r²SCAN+rVV10 without spin, by our plane-wave PAW DFT code. That relaxed the cell's atoms again at its volume, to 0.003 eV/Å, and found its force constants by perturbation theory, at 300 eV and Γ. They were interpolated to 4×4×4 wavevectors. The long-ranged forces of the Born charges are left out in this cell, where the filled and empty levels at that k-point, which may be a defect's, lie within 0.5 eV, and the levels there are smeared by 0.05 eV. A mode's diffusivity sums its couplings to the others by the heat flux, and we gave that sum's delta function a Gaussian's standard deviation of 0.6 meV, which is four spacings of the lower half of the modes. The modes have Bose–Einstein statistics, and the structure is frozen at every temperature. Anharmonicity, the long free paths of sound waves, any electrons' heat and a film's interfaces are left out.", "known_error": "It usually reads low, and it failed its check on changes. For about 35 chalcogenide glasses and films at room temperature, it gave a median of about 0.75 of the measured value, and 0.6 to 1.15 for eight in ten. Most bulk selenides read about 0.7, as did Ge₂Sb₂Te₅, the best-measured film, while one laboratory's films and two Te-rich glasses mostly read high. It followed the changes among bulk Ge–Ga–Se glasses, but among like tellurides it did worse than assuming none. Other temperatures are unchecked, and many such glasses soften or crystallise below 600 K.", "at_300_k_w_per_m_k": 0.173, "along_x_y_and_z_at_300_k_w_per_m_k": [0.147, 0.182, 0.191], "by_temperature_w_per_m_k": {"100 K": 0.148, "150 K": 0.162, "200 K": 0.168, "250 K": 0.171, "300 K": 0.173, "400 K": 0.175, "500 K": 0.176, "600 K": 0.177}}, "run_times": ["r²SCAN+rVV10 relaxation, perturbation theory and Allen–Feldman sums in our DFT code (104 atoms): 514 s on 16 vCPUs (AMD EPYC)."]}